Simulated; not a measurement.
{"formula": "Fe5As", "space_group": "Cmmm", "property": "orbital make-up of the electronic states", "method": {"name": "r²SCAN, with Löwdin's projections of the states", "program": "our DFT code", "known_error": "In our tests on 61 crystals, our DFT code and VASP agreed within 0.05 eV on a centre and 1 point on a share nine times in ten, but another choice of orbitals often changes a share by 10 to 60% of itself, and typically moves a centre by 0.1 eV, or by 0.3 for an early metal's d and 0.7 for a metal's p."}, "notes": ["Our DFT code projects the states on free atoms' orbitals, made orthogonal by Löwdin's method, and our own script averages over energy, so counts and shares are approximate.", "A shell's centre is the mean energy of the middle 80% of its filled states, over all its element's atoms, and its marks are the means around their 10% and 90% points. Its count includes its share of the bonds, so a formally empty shell has one too.", "Energies are from the Fermi level, and states are counted down to −12 eV, or −17 for As 4s and As 4p. A shell may have gaps between its marks, so its centre is a mean and needn't be a level. Weight in a distant band can pull a mark far out, and the centre too.", "Densities of states are of both spins, and are converged to about 5%, except beside narrow peaks and in dips. Those at the Fermi level are averaged over about 0.1 eV, so beside a steep edge they take in its tail.", "The rest of the states lies in shells that aren't named, such as most elements' outer s, or in no orbital, as between the atoms. Most metals' empty p shells aren't projected on, so their neighbours' counts and shares take in part of that weight.", "The remaining notes are on the crystal's structure and ground state.", "r²SCAN puts the magnetic metals Cr, Fe and Co too low in energy beside many of their compounds, so one that has been made can seem unstable, most of all where that element is among its competing phases.", "r²SCAN can give a metal moments that are too large, or that the real one lacks, and can choose the wrong order."], "values": {"filled_shells": {"Fe 3d": {"electrons_per_atom": 6.8, "centre_eV": -2.69, "lower_mark_eV": -4.8, "upper_mark_eV": -0.9}, "As 4s": {"electrons_per_atom": 1.7, "centre_eV": -12.43, "lower_mark_eV": -13.9, "upper_mark_eV": -5.0}, "As 4p": {"electrons_per_atom": 3.9, "centre_eV": -5.27, "lower_mark_eV": -7.5, "upper_mark_eV": -1.5}}, "states_at_the_fermi_level_per_eV_per_atom": 0.66, "mean_states_per_eV_per_atom_in_ranges_from_the_fermi_level": {"−1.5 to 0 eV": 0.92, "−0.3 to 0 eV": 0.74, "0 to 0.3 eV": 0.54, "0 to 1.5 eV": 0.64}, "shares_at_the_fermi_level_percent": {"Fe 3d": 81, "As 4p": 8, "As 4s": 1, "the rest": 11}, "states_at_the_fermi_level_per_eV_per_atom_of_its_element": {"Fe 3d": 0.64, "As 4s": 0.034, "As 4p": 0.31}}, "structure": {"cell": {"a": 3.179, "b": 11.742, "c": 3.953}, "sites": [["Fe", "2a", 0, 0, 0], ["Fe", "4i", 0, 0.3336, 0], ["Fe", "4j", 0, 0.1684, 0.5], ["As", "2c", 0.5, 0, 0.5]], "relaxed_in": "r²SCAN", "starting_structure": "a calculated one from the Alexandria database"}, "ground_state": {"method": "r²SCAN", "program": "our DFT code", "energy_above_hull_meV_per_atom": 40, "magnetic_order": "ferromagnetic"}, "notes_on_the_results": {"notes": ["Within 1.5 eV of the Fermi level the density of states, per eV and atom and averaged over about 0.1 eV, is highest (1.58) at the lower end of that range. Within 1.5 eV of the Fermi level it is lowest (0.42) at −0.45 eV."]}, "run_times": {"this_property": ["Our DFT code, r²SCAN single point with density of states (6 atoms, 1,296 k-points, 7,497-point k-mesh for the density of states, spin-polarised): 1.7 min on 16 vCPUs (Intel Xeon)."]}}